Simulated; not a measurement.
{"material": "amorphous Ge₃₈Ga₃₀Te₃₂", "nominal_atomic_percent": {"Ga": 30.0, "Ge": 38.0, "Te": 32.0}, "how_its_cells_were_made": "A learned potential (a NEP) cooled 6 melts of about 100 atoms (starting temperature 1200 K) at 0.7 K/ps, under 0.3 GPa, and another, PET-MAD, annealed them. VASP, in r²SCAN+rVV10 without spin, then relaxed each glass's atoms and volume at 0 K. The melts were cooled under a load, which was chosen to bring six trial glasses near their measured densities. So fast a quench leaves more disorder than a real glass has, and the composition may really crystallise or unmix.", "cell": "Number 1 of 6. One cell's values scatter about the glass's.", "atoms_in_the_cell": {"Ga": 30, "Ge": 38, "Te": 32}, "structure": {"method": "A learned potential's quench, last relaxed in r²SCAN+rVV10 by our DFT code.", "cubic_cell_side_angstrom": 14.043, "positions_angstrom": {"Ga": [[9.09, 10.89, 11.88], [8.98, 6.55, 3.49], [12.4, 4.45, 3.88], [10.29, 12.23, 10.17], [5.88, 12.93, 11.53], [6.34, 3.08, 13.68], [10.37, 8.09, 13.46], [1.52, 13.35, 12.18], [8.18, 12.6, 7.03], [8.98, 14.02, 3.74], [3.05, 5.03, 6.07], [7.36, 10.54, 2.48], [0.74, 11.01, 9.16], [13.54, 0.38, 4.63], [4.87, 8.02, 3.76], [12.4, 3.79, 9.83], [6.26, 8.8, 10.4], [1.04, 13.09, 7.92], [5.87, 4.48, 3.19], [4.26, 6.05, 11.89], [8.23, 7.03, 12.82], [12.88, 7.99, 4.3], [6.7, 9.34, 4.57], [6.85, 13.61, 0.68], [8.09, 1.84, 10.3], [2.56, 10.3, 10.61], [0.83, 6.86, 8.81], [2.52, 2.55, 0.83], [7.25, 6.34, 7.01], [3.03, 0.15, 8.68]], "Ge": [[11.93, 13.94, 6.4], [7.84, 4.64, 12.46], [0.17, 2.64, 1.45], [0.59, 9.1, 7.6], [7.04, 1.01, 12.45], [1.01, 6.21, 1.26], [6.81, 12.91, 3.28], [6.52, 2.46, 2.03], [11.7, 0.22, 10.48], [0.63, 10.11, 0.15], [8.93, 2.1, 2.49], [0.49, 7.73, 13.32], [13.11, 13.76, 12.53], [4.89, 5.21, 9.69], [1.3, 11.09, 4.61], [12.79, 11.35, 13.12], [13.34, 9.99, 5.61], [10.32, 1.98, 0.47], [10.13, 3.58, 12.68], [13.15, 0.48, 8.45], [10.62, 12.15, 3.54], [9.8, 10.45, 1.99], [1.61, 9.89, 2.46], [14.01, 2.61, 3.91], [13.04, 4.81, 1.44], [10.51, 2.38, 10.57], [10.61, 10.48, 13.75], [2.79, 7.14, 4.77], [1.54, 13.36, 5.49], [12.21, 4.8, 13.17], [2.23, 3.16, 4.7], [7.16, 4.08, 10.05], [3.44, 0.94, 5.02], [0.99, 7.65, 3.2], [11.53, 11.61, 5.84], [5.12, 0.67, 3.17], [12.63, 1.0, 0.61], [12.35, 7.04, 12.32]], "Te": [[2.11, 7.62, 11.24], [8.75, 8.02, 5.68], [9.92, 10.78, 7.76], [12.9, 13.04, 2.42], [2.82, 9.45, 6.18], [3.36, 0.14, 1.27], [5.64, 8.02, 12.86], [6.76, 6.69, 2.07], [2.47, 4.53, 8.62], [8.84, 8.55, 10.48], [9.73, 4.04, 4.13], [13.43, 2.98, 7.59], [6.09, 11.69, 5.74], [9.32, 13.89, 13.41], [8.94, 5.1, 8.47], [9.38, 0.79, 6.28], [5.25, 7.45, 8.36], [2.76, 11.2, 13.12], [7.59, 13.49, 9.41], [6.84, 11.12, 13.44], [12.37, 6.07, 5.92], [4.86, 1.18, 7.25], [14.02, 3.39, 11.92], [10.92, 7.98, 2.35], [3.8, 3.64, 12.78], [4.15, 9.89, 2.03], [3.61, 0.53, 11.24], [12.63, 10.39, 10.64], [12.33, 6.5, 9.7], [3.22, 4.46, 2.53], [4.99, 10.99, 9.72], [5.73, 4.48, 5.83]]}}, "density": {"method": "The volume that VASP's r²SCAN+rVV10 gave after the learned potential's quench.", "known_error": "It was about 4% under the measured density in 32 chalcogenide glasses and films.", "g_per_cm3": 5.36}, "thermal_conductivity": {"method": "Calculated by the harmonic theory of Allen and Feldman, in r²SCAN+rVV10 without spin, by our plane-wave PAW DFT code. That relaxed the cell's atoms again at its volume, to 0.003 eV/Å, and found its force constants by perturbation theory, at 420 eV and Γ. They were interpolated to 4×4×4 wavevectors. The long-ranged forces of the Born charges are left out in this cell, where the filled and empty levels at that k-point, which may be a defect's, lie within 0.5 eV, and the levels there are smeared by 0.05 eV. A mode's diffusivity sums its couplings to the others by the heat flux, and we gave that sum's delta function a Gaussian's standard deviation of 0.43 meV, which is four spacings of the lower half of the modes. The modes have Bose–Einstein statistics, and the structure is frozen at every temperature. Anharmonicity, the long free paths of sound waves, any electrons' heat and a film's interfaces are left out.", "known_error": "It usually reads low, and it failed its check on changes. For about 35 chalcogenide glasses and films at room temperature, it gave a median of about 0.75 of the measured value, and 0.6 to 1.15 for eight in ten. Most bulk selenides read about 0.7, as did Ge₂Sb₂Te₅, the best-measured film, while one laboratory's films and two Te-rich glasses mostly read high. It followed the changes among bulk Ge–Ga–Se glasses, but among like tellurides it did worse than assuming none. Other temperatures are unchecked, and many such glasses soften or crystallise below 600 K.", "at_300_k_w_per_m_k": 0.223, "along_x_y_and_z_at_300_k_w_per_m_k": [0.217, 0.23, 0.221], "by_temperature_w_per_m_k": {"100 K": 0.194, "150 K": 0.211, "200 K": 0.217, "250 K": 0.221, "300 K": 0.223, "400 K": 0.225, "500 K": 0.226, "600 K": 0.226}}, "run_times": ["r²SCAN+rVV10 relaxation, perturbation theory and Allen–Feldman sums in our DFT code (100 atoms): 3,343 s on 16 vCPUs (AMD EPYC)."]}